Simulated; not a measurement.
{"property": "migration barrier of a dopant or an impurity", "host": "SiC", "host_structure": "3C", "guest": "W", "defect": "interstitial W", "charge": 1, "unpaired_electrons": 1, "choice_of_charge": "A rough first look in r²SCAN tried the charges +4, +3, +2, +1 and 0. This one was taken as the lowest of those over part of the gap. It needn't be the stable one at a given Fermi level.", "definition": "The highest point of the lowest path that was found on which the guest can travel without end in at least one direction, counted from the defect's lowest form (a form is a relaxed local minimum), at a fixed charge and spin. As for diffusion in equilibrium, the path needn't pass through that form, though a guest that starts there has to get out of it first. The guest may take a host atom's site while that atom stays beside it (within 3.3 Å for the lowest form, unless the path has a lower one, and about 4.7 Å on the way, or 0.3 Å more in the larger cell). It leaves out the energy to form the defect, and any trapping at others.", "method": "Plane-wave PAW DFT in our DFT code, on the host's r²SCAN lattice, with the supercell fixed and all atoms free. Forms were relaxed from many starts and joined by climbing-image elastic bands, in r²SCAN at 420 eV, in 128 sites with one mean-value k-point. The search then went on from its low forms and hops in 250 sites with one mean-value k-point. In all it took 129 relaxations and 95 bands in r²SCAN. r²SCAN's barrier is from single points on the deciding structures, at 520 eV with 2×2×2 k-points. HSE06's adds to each of those the change from r²SCAN to HSE06 in the 128-site cell, where both relaxed the forms and the bands. HSE06 had no search of its own. The number of unpaired electrons was held, and a path on which it changes could be lower. A charged cell has a uniform background, and no correction, which would nearly cancel in a barrier. There is no zero-point, thermal, spin–orbit or added dispersion term.", "known_errors": "Against measured barriers of interstitials, r²SCAN missed 13 in covalent semiconductors, mostly silicon, by 0.11 eV on average (at worst 0.75 too low); 5 of H, Li and He in TiO₂, SnO₂ and In₂O₃ by 0.42 eV on average (at worst 1.15 too low); and 10 loosely measured ones, most in nitrides, by 0.43 eV on average (at worst 1.15 too low). HSE06 did about as well. None was of a halogen or in HfO₂, ZrO₂ or Al₂O₃, and a measured barrier can include trapping or be along a harder direction. The search can miss a lower form or path. A second one, with other random starts and twice the effort, moved 3 of 97 barriers by over 0.1 eV. VASP, on the same structures, came within 0.02 eV of 18 r²SCAN barriers of closed-shell defects in hosts with a gap, on average, and 0.11 at worst.", "migration_barrier_eV": {"r2SCAN": 1.46, "HSE06": 1.63}, "r2SCAN_barrier_is_for_travel": "in all three dimensions", "directions": {"about": "These are r²SCAN's as relaxed, and those by extent count from form A. Directions and planes are in the conventional cell, and stand for their equivalents, which together may span more dimensions than one path does. All but the lowest had a lighter search, and so are upper bounds.", "r2SCAN_barriers_by_extent_of_travel_eV": {"in all three dimensions": 1.41}}, "path": {"about": "Structures and energies here are r²SCAN's as relaxed, before the final single points, and energies count from form A. A letter stands for all of a form's copies by symmetry, and a hop may be taken either way. Up to five of the lowest forms are listed, with those on the path. Other atoms than those named may lie well off their sites. A hop's end can differ from its form's energy, since with few k-points the copies do, and since nearly alike structures count as one form.", "forms": {"A": {"r2SCAN_energy_eV": 0.0, "is": "W between the sites. Nearest to the guest are 1 C at 1.82 Å and 3 C at 2.19 to 2.20 Å."}, "B": {"r2SCAN_energy_eV": 0.24, "is": "W between the sites. Nearest to the guest are 6 C at 2.18 to 2.35 Å and 4 Si at 2.19 to 2.22 Å."}, "C": {"r2SCAN_energy_eV": 0.41, "is": "W between the sites. Nearest to the guest are 4 C at 2.01 to 2.14 Å and 5 Si at 2.33 to 2.46 Å."}, "D": {"r2SCAN_energy_eV": 0.68, "is": "W on a site of Si, with a displaced Si atom 2.2 Å from it. Nearest to the guest are 4 C at 1.98 to 2.22 Å and 1 Si at 2.24 Å."}, "E": {"r2SCAN_energy_eV": 1.06, "is": "W between the sites. Nearest to the guest are 1 C at 1.90 Å, 2 Si at 2.27 Å and 4 C at 2.29 Å."}}, "hops": [{"hop": 1, "between": ["D", "B"], "largest_moves": "Si by 1.9 Å and W by 1.8 Å", "r2SCAN_energies_along_it_eV": [0.75, 0.86, 1.41, 1.09, 0.39, 0.27, 0.3], "is_the_highest": true, "its_moments_or_occupations_change_on_the_way": true}], "a_sequence_of_hops_that_repeats": [1, 1], "at_the_highest_saddle": "Nearest to the guest are 3 C at 2.04 to 2.19 Å, 1 Si at 2.13 Å and 3 Si at 2.44 to 2.45 Å.", "r2SCAN_top_of_the_lowest_path_found_that_passes_through_A_as_relaxed_eV": 2.42}, "r2SCAN_as_relaxed_by_sites_in_the_supercell_eV": {"128": 1.58, "250": 1.41, "128, for the larger cell's form and saddle": 1.55}, "structures": {"about": "The cells are the host's r²SCAN ones. The atoms are those within 4.5 Å of the guest, in Å from it, as r²SCAN relaxed them. The saddle needn't lie beside the lowest form.", "space_group": "F-43m (216)", "conventional_cell_ang": [[4.356, 0.0, 0.0], [0.0, 4.356, 0.0], [0.0, 0.0, 4.356]], "supercell_ang": [[0.0, 10.891, 10.891], [10.891, 0.0, 10.891], [10.891, 10.891, 0.0]], "lowest_form": ["W 0.00 0.00 0.00", "C -0.86 -1.37 -0.82", "C 1.40 -0.92 1.41", "C 1.49 1.39 -0.82", "C -0.82 1.39 1.50", "Si 0.50 0.38 -2.19", "Si -2.20 0.37 0.51", "Si 0.35 -2.32 0.36", "Si 0.28 2.51 0.29", "Si 2.57 0.18 0.28", "Si 0.27 0.18 2.58", "C -0.81 1.33 -3.05", "C -3.06 1.32 -0.80", "C 1.44 -0.93 -3.06", "C -3.07 -0.93 1.44", "Si -1.98 -2.17 -1.96", "Si -1.89 2.36 -1.88", "C 1.43 -3.19 -0.82", "C -0.83 -3.20 1.44", "C -0.82 3.49 -0.81", "Si 2.46 -2.02 -1.89", "Si -1.91 -2.02 2.47", "C 3.56 -0.93 -0.82", "C -0.83 -0.93 3.57", "Si 2.52 2.42 -1.92", "Si -1.93 2.41 2.52", "C 1.39 3.47 1.40", "C 3.57 1.28 1.40", "C 1.38 1.28 3.58", "Si 2.48 -2.02 2.49", "Si 2.47 2.36 2.48", "C -2.98 -0.92 -2.96", "C -0.80 -3.15 -3.02", "C -3.04 -3.15 -0.79", "Si -1.89 0.17 -4.07"], "highest_saddle": ["W 0.00 0.00 0.00", "C 0.61 -1.85 -0.61", "C -1.85 0.61 -0.61", "Si -0.72 -0.73 1.87", "C 0.64 0.64 2.00", "Si 1.65 1.65 0.73", "Si 1.66 -0.71 -1.66", "Si -0.71 1.66 -1.66", "C 2.62 0.43 -0.41", "C 0.43 2.63 -0.41", "C 0.44 0.45 -2.62", "Si -2.81 1.55 0.66", "Si 1.55 -2.82 0.66", "Si -2.83 -0.63 -1.54", "Si -0.63 -2.83 -1.54", "Si -0.62 1.66 2.92", "Si 1.67 -0.62 2.92", "C -1.95 -1.96 2.06", "C -1.73 -1.73 -2.60", "C -1.72 2.64 1.77", "C 2.64 -1.72 1.77", "Si -0.65 -0.65 -3.70", "Si -0.64 3.74 0.68", "Si 3.74 -0.65 0.68", "Si -2.84 -2.84 0.68", "C 2.72 -1.76 -2.67", "C -1.76 2.72 -2.68", "C 2.69 2.69 1.80", "Si -2.96 -0.67 2.94", "Si -0.67 -2.96 2.95", "C -3.89 -1.72 -0.41", "C -1.72 -3.89 -0.41", "C 0.43 -1.71 3.91", "C -1.71 0.43 3.91", "Si 1.55 1.55 -3.70", "C -3.90 0.44 1.77", "C 0.44 -3.90 1.77", "Si 3.73 1.55 -1.51", "Si 1.55 3.73 -1.51"]}, "warnings_in_any_run_including_those_set_aside": {"cutoff_below_recommended": "The cutoff of 420 eV is below the recommended 500 eV.", "lost_moment": "An atom or the cell lost its initial magnetic moment.", "changed_spin": "The magnetic moment of an atom or the cell changed by 0.1 Bohr magnetons between two SCF runs.", "changed_orbitals": "An atom's p, d or f electrons moved to other orbitals or atoms between two SCF runs.", "neb_end_point": "The first end point is at least 0.105 eV higher than another geometry on the same side of the energy maximum, so the barrier from this end point is underestimated.", "neb_electronic_states": "The barrier may be based on energies from two different electronic states.", "barrier_in_doubt": "The path is highest at an end point, so it has no barrier, to the accuracy of force_tolerance."}, "run_times": ["a first look at one charge, with several r²SCAN relaxations side by side, in our DFT code (129 atoms): 412 s on 16 vCPUs (AMD EPYC).", "a stretch of the search, which is many r²SCAN relaxations and elastic bands, in our DFT code, 8 runs (129 to 251 atoms): 1,515 to 6,796 s each on 16 vCPUs (AMD EPYC).", "r²SCAN single point, in our DFT code, 3 runs (129 atoms): 18 to 22 s each on 16 vCPUs (AMD EPYC).", "r²SCAN single point, at the higher cutoff and on the finer mesh, in our DFT code, 2 runs (251 atoms): 225 to 266 s each on 16 vCPUs (AMD EPYC).", "relaxations in r²SCAN and then in HSE06, in our DFT code (129 atoms): 339 s on 16 vCPUs (AMD EPYC).", "elastic bands in r²SCAN and then in HSE06, with their ends' relaxations, in our DFT code (129 atoms): 2,123 s on 16 vCPUs (AMD EPYC).", "HSE06 single point, in our DFT code (129 atoms): 132 s on 16 vCPUs (AMD EPYC)."]}